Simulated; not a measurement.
{"material": "amorphous HfSiO₄", "defect": "Pb in place of Hf", "method": "These results are calculated by density functional theory, in the hybrid HSE06 unless a key names another functional. The film is modelled by 6 periodic cells, with no surface, which were chosen from 8 for a low energy, a wide gap and few dangling bonds. First the learned potential PET-MAD-S 1.6 quenched them from the melt at about 70 K/ps, with springs to keep hot anions from pairing. r²SCAN then aged each by keeping whichever of over 100 local disturbances lowered it, and r²SCAN+rVV10 relaxed it to zero stress. Plain r²SCAN then relaxed its atoms once more. Each site is a random Hf atom of a cell. The film only relaxes about the defect, and isn't melted or annealed with it, so an impurity that was there during growth may be bonded otherwise. Our plane-wave PAW DFT code relaxed each charge at fixed volume and spin, first in r²SCAN (500 eV) from distorted starts and from the neighbouring charges' structures, and then in HSE06 (450 eV) from the best of those, at Γ. Spin–orbit coupling and zero-point motion are left out. Charged cells have Kumagai and Oba's correction, and vertical levels that of Gake et al., both in our own code, with the film's dielectric constants from perturbation theory in r²SCAN, at Γ in one to three of its cells.", "known_error": "In our tests, mostly on vacancies, H and main-group guests in oxides and nitrides, a site's thermodynamic level in HSE06 moved by 0.05 eV in VASP at the same structures (root mean square), by 0.2 in a cell four times as large, and by 0.2 with 60% more starts, which moved a mean of six sites by 0.1. Most hardly moved, and a few by 1 eV or more. Those starts moved HSE06's vertical levels by 0.4 eV, and formation energies in both HSE06 and r²SCAN by 0.2, apart from two sites in Si₃N₄. Where we compared them, HSE06's gaps of such cells lay from about 1.5 eV under measured ones (SiO₂ and AlN) to about 1 over (Nb₂O₅), so whether a level near an edge is in a real film's gap isn't settled.", "check_against_measurements": "In HSE06, eleven vertical levels in amorphous oxides were 0.9 eV from measured absorption, photoemission and detrapping energies (root mean square), which misses our bar of 0.6, though an absorption also has the attraction that these leave out. The error in a change was 1.2 eV, against 2.1 for predicting none. HSE06's thermodynamic levels in two silicate glasses failed against redox potentials in melts: under 80% of pairs were in order, and changes were worse than predicting none. A melt compensates each charge and these cells don't, and the errors follow the defect's charge, by about 1 eV for each unit.", "definitions": "A level is the Fermi level at which two relaxed charges are equal in energy, whatever barrier lies between them. A vertical level keeps the atoms of its first charge, and has no attraction between electron and hole. Each method's edges are its own highest filled and lowest empty levels of the same cell with nothing added. They can be tail states, and they and the film's own traps can lie on the miscoordinated atoms that a fast quench leaves. U is the level at which a charge gains an electron less that at which it loses one. It is given only at sites where every carrier is on or beside the defect, and the spin on the Pb changes in both steps with no bond between anions made or broken, so its mean needn't be the difference of the mean levels. A carrier counts as spread if under about half of it lies in a sphere of 15 atoms' volume. So small a cell can't hold a shallow, hydrogen-like state. A state with no unpaired electron is spin-restricted. Each method has its own state of each charge, which is the lowest that it found, except that one with a spread carrier has to be 0.7 eV lower to count, and one with a carrier trapped elsewhere 0.5 eV. Charges that weren't tried can be lower, as the film itself can trap further carriers. A bond is any contact within 0.45 Å of the covalent radii's sum that no third atom bridges at over 80°. Formation energies have the Fermi level at the method's own valence edge, and exchange atoms with fcc Pb and hcp Hf. They leave out what the glass itself gained, where undoing the defect shows a gain. If the Pb held all the change, its formal valence would be the charge plus 4. An atom's spin or share is that in its Voronoi cell.", "charges_tried": ["+1", "0", "−1", "−2"], "site": "3 of 6", "place_angstrom": [7.88, 3.55, 4.8], "bonds_of_the_Hf_that_was_there_in_r2scan": "O at 1.98, O at 2.06, O at 2.13, O at 2.15, O at 2.16, O at 2.23, O at 2.27 Å", "the_host_cells_atoms_by_number_of_bonds_in_r2scan": {"Hf": {"5": 3, "6": 9, "7": 6}, "O": {"2": 35, "3": 35, "4": 2}, "Si": {"4": 18}}, "structure_before_relaxing_made_from_the_r2scan_host": {"lattice_angstrom": [[11.518, -0.113, 0.34], [-0.113, 11.461, 0.199], [0.34, 0.199, 11.289]], "positions_angstrom": {"Hf1": [7.66, 9.2, 2.18], "Hf2": [6.88, 6.23, 3.73], "Hf3": [9.66, 10.24, 7.6], "Hf4": [10.28, 5.76, 9.98], "Hf5": [1.87, 8.16, 2.47], "Hf6": [10.61, 1.58, 5.61], "Hf7": [9.3, 8.92, 10.45], "Hf8": [7.27, 6.75, 11.38], "Hf9": [7.3, 0.22, 5.04], "Hf10": [2.53, 3.62, 5.85], "Hf11": [1.2, 1.51, 1.29], "Hf12": [2.42, 6.29, 8.42], "Hf13": [11.29, 7.45, 7.28], "Hf14": [5.84, 5.38, 6.86], "Hf15": [1.48, 0.86, 7.5], "Hf16": [9.59, 0.59, 2.69], "Hf17": [4.98, 1.98, 6.75], "O18": [6.54, 9.59, 6.0], "O19": [5.34, 0.03, 6.17], "O20": [5.98, 5.49, 8.83], "O21": [7.21, 1.67, 10.68], "O22": [5.86, 9.75, 2.57], "O23": [10.62, 7.07, 11.47], "O24": [10.53, 7.1, 2.91], "O25": [0.44, 6.56, 8.76], "O26": [6.72, 6.99, 5.91], "O27": [11.37, 9.42, 6.47], "O28": [9.76, 3.47, 5.84], "O29": [6.53, 2.09, 5.36], "O30": [7.47, 4.14, 2.76], "O31": [2.27, 10.68, 8.38], "O32": [4.5, 3.94, 6.6], "O33": [4.78, 9.69, 8.24], "O34": [9.92, 5.5, 7.9], "O35": [4.1, 11.14, 3.84], "O36": [10.92, 6.75, 5.5], "O37": [9.6, 9.0, 1.24], "O38": [0.94, 3.48, 1.36], "O39": [8.79, 10.44, 9.35], "O40": [4.07, 6.64, 6.83], "O41": [8.59, 7.06, 9.86], "O42": [3.47, 5.2, 9.66], "O43": [3.64, 10.18, 10.57], "O44": [4.86, 0.98, 9.79], "O45": [3.94, 9.11, 5.83], "O46": [4.98, 6.28, 3.23], "O47": [0.95, 9.36, 3.75], "O48": [2.9, 8.11, 9.14], "O49": [2.88, 7.24, 4.4], "O50": [5.47, 6.03, 11.29], "O51": [6.28, 4.71, 4.91], "O52": [9.72, 2.86, 8.24], "O53": [4.51, 0.02, 1.01], "O54": [0.67, 8.42, 0.95], "O55": [7.76, 8.18, 4.07], "O56": [0.88, 2.35, 5.79], "O57": [3.36, 9.27, 2.07], "O58": [7.47, 6.99, 1.95], "O59": [11.11, 0.34, 1.5], "O60": [1.78, 7.71, 6.72], "O61": [3.01, 4.6, 4.2], "O62": [3.63, 1.87, 4.95], "O63": [3.06, 2.02, 7.4], "O64": [8.87, 5.54, 4.36], "O65": [5.37, 3.51, 10.48], "O66": [1.83, 4.95, 7.04], "O67": [8.08, 4.77, 0.2], "O68": [8.18, 10.69, 3.71], "O69": [2.5, 6.3, 2.16], "O70": [0.56, 1.94, 8.87], "O71": [9.82, 1.42, 10.4], "O72": [8.67, 0.18, 6.36], "O73": [10.49, 8.63, 8.75], "O74": [10.81, 3.91, 10.33], "O75": [2.63, 1.03, 11.13], "O76": [8.84, 8.62, 6.59], "O77": [10.95, 2.26, 3.45], "O78": [10.83, 11.32, 4.65], "O79": [7.52, 8.84, 11.43], "O80": [8.19, 11.25, 1.25], "O81": [11.07, 0.33, 7.19], "O82": [8.67, 1.66, 4.22], "O83": [1.79, 11.28, 5.4], "O84": [9.98, 4.26, 1.9], "O85": [8.54, 2.22, 1.32], "O86": [6.26, 2.34, 8.23], "O87": [11.47, 4.84, 3.86], "O88": [7.74, 4.32, 6.9], "O89": [2.12, 1.01, 2.9], "Si90": [3.19, 7.68, 5.93], "Si91": [7.57, 8.34, 5.68], "Si92": [10.4, 6.05, 4.17], "Si93": [11.27, 3.71, 2.73], "Si94": [9.3, 4.13, 7.3], "Si95": [10.69, 7.78, 1.45], "Si96": [8.47, 3.89, 1.51], "Si97": [5.95, 2.17, 9.79], "Si98": [3.33, 9.64, 9.08], "Si99": [4.42, 10.41, 2.42], "Si100": [5.05, 9.92, 6.68], "Si101": [5.02, 5.05, 10.07], "Si102": [3.41, 5.94, 3.43], "Si103": [0.46, 10.37, 4.87], "Si104": [4.0, 0.22, 10.91], "Si105": [8.57, 1.3, 11.39], "Si106": [2.99, 0.63, 4.18], "Si107": [10.66, 2.5, 9.55], "Pb108": [7.88, 3.55, 4.8]}}, "gap_in_hse06_ev": 6.04, "gap_in_r2scan_ev": 4.88, "levels": [{"charges": "+1/0", "above_valence_edge_in_hse06_ev": 0.82, "below_conduction_edge_in_hse06_ev": 5.21, "above_valence_edge_in_r2scan_ev": 0.06, "notes_on_hse06": ["Here a carrier lies mainly on the film's atoms beyond the defect's first neighbours at charge +1, in a trap that the film has anyway or that the defect made."]}, {"charges": "0/−1", "above_valence_edge_in_hse06_ev": 2.89, "below_conduction_edge_in_hse06_ev": 3.14, "above_valence_edge_in_r2scan_ev": 2.03}, {"charges": "−1/−2", "above_valence_edge_in_hse06_ev": 1.91, "below_conduction_edge_in_hse06_ev": 4.13, "above_valence_edge_in_r2scan_ev": 1.21}, {"charges": "0/−2", "above_valence_edge_in_hse06_ev": 2.4, "below_conduction_edge_in_hse06_ev": 3.63, "above_valence_edge_in_r2scan_ev": 1.62}], "vertical_levels": [{"from_charge": "0", "to_charge": "−1", "above_valence_edge_in_hse06_ev": 4.51, "below_conduction_edge_in_hse06_ev": 1.53}, {"from_charge": "−1", "to_charge": "0", "above_valence_edge_in_hse06_ev": 0.57, "below_conduction_edge_in_hse06_ev": 5.47}, {"from_charge": "−1", "to_charge": "−2", "above_valence_edge_in_hse06_ev": 3.23, "below_conduction_edge_in_hse06_ev": 2.81}, {"from_charge": "−2", "to_charge": "−1", "above_valence_edge_in_hse06_ev": 0.8, "below_conduction_edge_in_hse06_ev": 5.24}], "u_by_charge_in_hse06_ev": {"−1": -0.98}, "states_in_hse06": [{"charge": "+1", "unpaired_electrons": 1, "carriers": "some trapped elsewhere in the film", "lowest_of_the_charges_tried_at_fermi_levels": "below 0.82 eV", "formation_energy_in_r2scan_ev": 8.92, "correction_included_in_hse06_ev": 0.1, "bonds_of_the_added_Pb": "O at 2.00, O at 2.10, O at 2.15, O at 2.17, O at 2.21, O at 2.39 Å", "atoms_with_most_spin": [{"atom": "O66", "spin": 0.88, "from_the_added_atom_angstrom": 6.4, "bonds": "Hf at 2.09, Hf at 2.17 Å"}], "other_minima": [{"uncorrected_energy_over_this_in_hse06_ev": 0.07, "unpaired_electrons": 1}, {"uncorrected_energy_over_this_in_hse06_ev": 0.37, "unpaired_electrons": 1}, {"uncorrected_energy_over_this_in_hse06_ev": 1.02, "unpaired_electrons": 1, "carriers": "on or beside the defect"}], "unpaired_electrons_tried_in_either_method": [1], "starts": {"HSE06": 4, "r²SCAN": 16}, "largest_force_ev_per_angstrom": 0.021, "relaxed_positions_of_atoms_that_moved_over_0.15_angstrom": {"Hf10": [2.63, 3.45, 5.71], "Hf12": [2.43, 6.41, 8.55], "O20": [5.82, 5.54, 8.86], "O29": [6.5, 1.94, 5.33], "O30": [7.42, 4.21, 2.62], "O40": [3.94, 6.52, 6.87], "O42": [3.38, 5.24, 9.8], "O88": [7.69, 4.38, 7.1], "Pb108": [7.86, 3.46, 4.65]}}, {"charge": "0", "unpaired_electrons": 0, "lowest_of_the_charges_tried_at_fermi_levels": "above 0.82 eV and below 2.40 eV", "formation_energy_in_r2scan_ev": 8.99, "bonds_of_the_added_Pb": "O at 2.00, O at 2.11, O at 2.14, O at 2.17, O at 2.23, O at 2.38, O at 2.54 Å", "other_minima": [{"uncorrected_energy_over_this_in_hse06_ev": 0.11, "unpaired_electrons": 0}], "unpaired_electrons_tried_in_either_method": [0], "starts": {"HSE06": 2, "r²SCAN": 10}, "largest_force_ev_per_angstrom": 0.015, "relaxed_positions_of_atoms_that_moved_over_0.15_angstrom": {"O30": [7.42, 4.22, 2.64], "O88": [7.72, 4.38, 7.07]}}, {"charge": "−1", "unpaired_electrons": 1, "carriers": "on or beside the defect", "formation_energy_in_r2scan_ev": 11.01, "correction_included_in_hse06_ev": 0.23, "bonds_of_the_added_Pb": "O at 2.12, O at 2.20, O at 2.26, O at 2.27 Å", "atoms_with_most_spin": [{"atom": "Pb108", "spin": 0.34}, {"atom": "O30", "spin": 0.17, "from_the_added_atom_angstrom": 2.3, "bonds": "Si at 1.63, Hf at 2.21, Pb at 2.27 Å"}, {"atom": "O28", "spin": 0.15, "from_the_added_atom_angstrom": 2.3, "bonds": "Si at 1.65, Hf at 2.11, Pb at 2.26 Å"}, {"atom": "O29", "spin": 0.12, "from_the_added_atom_angstrom": 2.2, "bonds": "Hf at 1.96, Hf at 2.08, Pb at 2.20 Å"}], "other_minima": [{"uncorrected_energy_over_this_in_hse06_ev": 0.07, "unpaired_electrons": 1}], "unpaired_electrons_tried_in_either_method": [1], "starts": {"HSE06": 2, "r²SCAN": 13}, "largest_force_ev_per_angstrom": 0.037, "relaxed_positions_of_atoms_that_moved_over_0.15_angstrom": {"Hf1": [7.6, 9.16, 1.61], "Hf2": [6.71, 6.22, 3.37], "Hf3": [9.8, 10.21, 7.14], "Hf4": [10.4, 5.65, 10.0], "Hf5": [1.79, 8.31, 2.23], "Hf6": [10.67, 1.71, 5.72], "Hf7": [9.14, 8.9, 9.91], "Hf8": [7.17, 6.66, 11.0], "Hf9": [7.2, 0.21, 5.26], "Hf13": [11.42, 7.22, 7.18], "Hf14": [6.12, 5.49, 7.08], "Hf16": [9.67, -0.2, 2.8], "O18": [6.44, 9.7, 6.25], "O19": [5.17, 0.11, 6.33], "O20": [6.09, 5.64, 9.18], "O21": [7.08, 1.2, 10.48], "O22": [5.99, 9.91, 2.42], "O23": [10.98, 6.49, 11.66], "O24": [10.84, 7.34, 2.76], "O26": [7.06, 7.24, 6.89], "O27": [11.57, 9.3, 6.32], "O30": [7.12, 4.26, 2.41], "O32": [4.61, 4.08, 6.59], "O33": [4.73, 9.73, 8.42], "O34": [10.2, 5.41, 7.8], "O36": [10.87, 6.78, 5.36], "O37": [9.62, 8.65, 0.5], "O38": [0.67, 3.38, 1.44], "O39": [8.71, 10.4, 8.77], "O40": [4.2, 6.7, 7.0], "O41": [8.79, 6.92, 9.72], "O43": [3.5, 10.21, 10.7], "O44": [4.66, 1.0, 9.75], "O45": [3.9, 9.17, 5.98], "O46": [4.8, 5.97, 3.1], "O47": [1.07, 9.56, 3.55], "O48": [2.9, 8.1, 9.3], "O49": [3.06, 7.24, 4.52], "O50": [5.44, 5.84, 11.53], "O51": [6.59, 5.11, 5.1], "O52": [9.97, 2.73, 7.99], "O54": [0.7, 8.53, 0.62], "O55": [6.81, 7.94, 4.35], "O58": [7.26, 7.1, 1.61], "O61": [2.75, 4.62, 4.21], "O64": [8.81, 5.92, 3.85], "O65": [5.48, 3.39, 10.51], "O67": [8.07, 4.8, 0.0], "O68": [8.98, 9.45, 2.97], "O69": [2.3, 6.42, 2.27], "O70": [0.58, 1.77, 8.92], "O71": [9.69, 1.34, 10.24], "O72": [8.89, 0.52, 6.17], "O73": [10.34, 8.5, 8.29], "O74": [10.77, 3.75, 10.24], "O76": [8.76, 9.12, 5.82], "O77": [10.68, 2.26, 3.7], "O79": [7.37, 8.76, 10.88], "O80": [8.24, 11.11, 1.06], "O81": [11.25, 0.26, 7.12], "O82": [8.02, 0.58, 3.57], "O84": [9.67, 3.95, 1.93], "O85": [8.05, 2.25, 0.99], "O87": [11.26, 4.9, 3.69], "O88": [7.81, 4.38, 7.39], "Si90": [3.31, 7.66, 6.04], "Si91": [7.35, 8.36, 5.79], "Si92": [10.38, 6.25, 3.93], "Si93": [10.98, 3.61, 2.78], "Si95": [10.8, 7.68, 1.13], "Si96": [8.21, 3.82, 1.28], "Si97": [5.9, 2.02, 9.77], "Si100": [4.94, 10.0, 6.87], "Si101": [5.03, 4.95, 10.25], "Si102": [3.25, 5.95, 3.48], "Si103": [0.62, 10.38, 4.83], "Si105": [8.47, 1.19, 11.27], "Si107": [10.67, 2.35, 9.46], "Pb108": [7.87, 3.56, 4.44]}}, {"charge": "−2", "unpaired_electrons": 0, "carriers": "on or beside the defect", "lowest_of_the_charges_tried_at_fermi_levels": "above 2.40 eV", "formation_energy_in_r2scan_ev": 12.22, "correction_included_in_hse06_ev": 0.8, "bonds_of_the_added_Pb": "O at 2.26, O at 2.27, O at 2.44, O at 2.46 Å", "unpaired_electrons_tried_in_either_method": [0, 2], "starts": {"HSE06": 1, "r²SCAN": 31}, "largest_force_ev_per_angstrom": 0.012, "relaxed_positions_of_atoms_that_moved_over_0.15_angstrom": {"Hf1": [7.54, 9.14, 1.57], "Hf2": [6.72, 6.16, 3.36], "Hf3": [9.8, 10.25, 7.1], "Hf4": [10.37, 5.63, 10.0], "Hf5": [1.74, 8.28, 2.21], "Hf6": [10.69, 1.75, 5.68], "Hf7": [9.11, 8.91, 9.87], "Hf8": [7.17, 6.65, 10.97], "Hf9": [7.21, 0.13, 5.35], "Hf11": [1.04, 1.5, 1.39], "Hf13": [11.38, 7.19, 7.18], "Hf14": [6.17, 5.46, 7.0], "Hf16": [9.63, -0.29, 2.82], "O18": [6.34, 9.63, 6.29], "O19": [5.1, 0.06, 6.4], "O20": [6.1, 5.63, 9.12], "O21": [7.05, 1.18, 10.51], "O22": [5.94, 9.89, 2.37], "O23": [10.96, 6.5, 11.66], "O24": [10.91, 7.39, 2.72], "O26": [7.15, 7.22, 6.84], "O27": [11.55, 9.29, 6.3], "O29": [6.51, 1.93, 5.42], "O30": [7.06, 4.39, 2.26], "O32": [4.62, 4.06, 6.59], "O33": [4.67, 9.66, 8.45], "O34": [10.19, 5.42, 7.81], "O36": [10.84, 6.8, 5.33], "O37": [9.62, 8.67, 0.44], "O38": [0.65, 3.41, 1.38], "O39": [8.71, 10.43, 8.73], "O40": [4.18, 6.7, 6.97], "O41": [8.78, 6.94, 9.7], "O43": [3.44, 10.22, 10.71], "O44": [4.61, 1.02, 9.79], "O45": [3.81, 9.17, 5.99], "O46": [4.78, 5.98, 3.09], "O47": [1.06, 9.57, 3.53], "O48": [2.82, 8.09, 9.32], "O49": [3.01, 7.24, 4.49], "O50": [5.42, 5.87, 11.46], "O51": [6.6, 5.08, 5.06], "O52": [9.93, 2.74, 8.07], "O53": [4.37, 0.08, 1.03], "O54": [0.7, 8.55, 0.56], "O55": [6.77, 7.95, 4.31], "O56": [0.98, 2.41, 5.91], "O58": [7.23, 7.11, 1.56], "O61": [2.74, 4.62, 4.21], "O64": [8.81, 6.04, 3.75], "O65": [5.48, 3.41, 10.5], "O67": [8.11, 4.79, -0.1], "O68": [8.98, 9.36, 2.9], "O69": [2.28, 6.4, 2.25], "O70": [0.55, 1.74, 8.94], "O71": [9.67, 1.37, 10.3], "O72": [8.91, 0.58, 6.17], "O73": [10.28, 8.5, 8.23], "O74": [10.83, 3.75, 10.27], "O75": [2.46, 1.09, 11.21], "O76": [8.64, 9.29, 5.75], "O77": [10.79, 2.29, 3.66], "O79": [7.35, 8.77, 10.84], "O80": [8.2, 11.12, 1.09], "O81": [11.25, 0.27, 7.09], "O82": [7.97, 0.42, 3.62], "O84": [9.63, 3.94, 1.91], "O85": [7.98, 2.28, 1.0], "O87": [11.25, 4.95, 3.62], "O88": [7.82, 4.35, 7.35], "Si91": [7.31, 8.37, 5.75], "Si92": [10.37, 6.3, 3.88], "Si93": [10.98, 3.65, 2.74], "Si95": [10.8, 7.71, 1.09], "Si96": [8.18, 3.86, 1.23], "Si97": [5.88, 2.01, 9.79], "Si98": [3.2, 9.63, 9.23], "Si100": [4.86, 9.96, 6.9], "Si101": [5.04, 4.95, 10.19], "Si102": [3.24, 5.95, 3.46], "Si103": [0.61, 10.37, 4.81], "Si104": [3.82, 0.28, 10.97], "Si105": [8.43, 1.2, 11.31], "Si107": [10.66, 2.36, 9.5], "Pb108": [7.88, 3.37, 4.31]}}]}